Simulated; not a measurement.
{"formula": "Ba4MgPu3O12", "space_group": "C2/m", "property": "magnetic ground state among collinear orders", "method": {"name": "r²SCAN", "program": "dft", "known_error": "On compounds of Ce, Yb and the actinides in our tests, it told rightly whether a magnet has a net moment or is an antiferromagnet in 29 of 41, and gave moments to 30 of 43 that have no magnetic order."}, "notes": ["The moments are spins alone, and a site's is that within a sphere whose radius is about 0.4 of its atom's shortest bond.", "A label such as Pu2 counts that element's sites, in the structure's order.", "The values with spin–orbit coupling rest on a further run, with no atom moved and the spins started along c. All the others leave it out. A small change in an actinide's spin doesn't show that the coupling matters little.", "A partly filled 5f shell has several states in r²SCAN, and a calculation can end in one that is up to 0.1 eV per atom above the lowest, with another gap and another ranking of the magnetic orders. An order of the 5f electrons can distort a crystal far more here than it really does: in our tests it strained a cubic one by 3.5%.", "The moments on plutonium are the spins alone, without the orbital moment, which opposes the spin and is usually as large or larger. The real moments on plutonium, and their order, may be quite different, or they may vanish.", "r²SCAN puts the filled 5f levels of plutonium too high and the empty ones too low, so the real gap may be much wider than r²SCAN's, as it was by 1.5 to 2 eV in our tests of three dioxides.", "With spin–orbit coupling a gap in r²SCAN is usually too narrow, so it needn't be nearer the real one than the gap without."], "caution": "Some of these results are doubtful; see the notes after them.", "values": {"magnetic_order": "antiferromagnetic", "kind_of_order_is_decided_in_this_method": true, "net_moment_μB_per_formula_unit": 0.0, "site_moments_μB": {"Pu2": [2.77, -2.77], "Pu1": [3.43, -3.43], "O4": [0.05, -0.05], "O3": [0.06, -0.06], "O2": [0.05, -0.05]}, "with_spin_orbit": {"sizes_of_spin_moments_μB": {"Pu": {"from": 2.57, "to": 3.23}}}, "without_it_on_the_same_k_points": {"sizes_of_spin_moments_μB": {"Pu": {"from": 2.77, "to": 3.43}}}, "list_of_orders_from_another_structure_or_filling": [{"order": "the ground state's order (spins opposed in all of the Pu2–Pu2 pairs at 4.28 Å and none of the Pu1–Pu2 pairs at 4.31 Å)", "energy_meV_per_magnetic_atom": -5.8}, {"order": "parallel spins", "energy_meV_per_magnetic_atom": 0}, {"order": "spins opposed in all of the Pu2–Pu2 pairs at 4.28 Å and all of the Pu1–Pu2 pairs at 4.31 Å", "energy_meV_per_magnetic_atom": 1.5}]}, "structure": {"cell": {"a": 8.569, "b": 12.228, "c": 7.43, "beta": 125.18}, "sites": [["Ba", "2a", 0, 0, 0], ["Ba", "2b", 0, 0.5, 0], ["Ba", "4f", 0.25, 0.25, 0.5], ["Mg", "2c", 0, 0, 0.5], ["Pu", "2d", 0, 0.5, 0.5], ["Pu", "4e", 0.25, 0.25, 0], ["O", "4g", 0, 0.2761, 0], ["O", "4i", 0.269, 0, 0.5389], ["O", "8j", 0.1076, 0.1302, 0.7575], ["O", "8j", 0.154, 0.3716, 0.7535]], "relaxed_in": "r²SCAN", "starting_structure": "a calculated one from the Alexandria database"}, "ground_state": {"method": "r²SCAN", "program": "dft", "energy_above_hull_meV_per_atom": 19}, "notes_on_the_results": {"notes": ["By their coarse meshes of k-points, the list's energies can be several meV off.", "The runs in the list of orders had another structure, spin state or filling of the orbitals than the ground state, so their energies don't measure the coupling of its spins.", "The crystal's relaxation began in space group Im-3m with 20 atoms in the primitive cell, and didn't keep that symmetry.", "Spins are opposed in all of the Pu2–Pu2 pairs at 4.28 Å and in none of the Pu1–Pu2 pairs at 4.31 Å. The pairs that O bridges at over 140° are Pu–O–Pu at 4.28 Å (163°), all opposed; and Pu–O–Pu at 4.31 Å (168°), all parallel.", "This is the lowest state found from 18 collinear starts. The list's distances and energies, per Pu, are from rougher runs with fewer k-points, on one structure close to the final one. With the two compared states relaxed and with the full k-points, this state lies 5.2 meV per Pu below parallel spins. The list leaves out further states, from +4.5 up.", "The starting structure's symmetry leaves electrons in a partly filled degenerate level, so strains that split it were tried too, and led to this state.", "Parallel spins gain 211 meV per Pu on leaving the crystal's symmetry, under which the electrons share a degenerate level's orbitals equally. That comes from filling some of those orbitals rather than others, together with the distortion, and mostly from the filling if the atoms hardly move. The comparison of the orders allows for it.", "Spin–orbit coupling, which the search of orders leaves out, splits an f shell's levels by itself, so the real crystal may gain nothing by distorting.", "The ground state's band edges weren't searched for again with spin–orbit coupling, so its gap with that may be too wide."]}}